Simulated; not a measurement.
{"title": "A matched pair for the selective deposition of Mo: Mo(PhEt)₂, with no inhibitor, on Mo(110) and on fluorinated Si₃N₄", "precursor": "Mo(PhEt)₂ [bis(ethylbenzene)molybdenum]", "co-reactant": "H₂ [hydrogen]", "series": ["Selective deposition: each precursor, with no inhibitor, on two surfaces. The first is bare Mo(110), and the second is amorphous Si₃N₄ with 4.3 F and 4.3 NH per nm²", "Selective deposition: Mo(PhEt)₂ [bis(ethylbenzene)molybdenum], with no inhibitor, on two surfaces. The first is bare Mo(110), and the second is each member in turn"], "method": "Plane-wave PAW DFT, on periodic slabs. Learned potentials quenched any glass and proposed the poses and paths, and r²SCAN+rVV10 refined the lowest, so it gives the structures, bond lengths and charges. The other functionals' energies are single points on those structures, with hybrids only where the slab has a gap. A lower pose or path may exist, and only a few sorts of first reaction were searched.", "known_errors": "Such calculations failed our test of whether they predict a measured selectivity. A kinetic rule, which we fixed beforehand, turned their energies into a call of growth on one surface, on the other, or with no selectivity. It was right for 22 of 50 published cases (44%), where always saying “no selectivity” is right for 25. Of the 25 selective cases it got 6 and had 3 backwards, and it called 9 of the other 25 selective. Where all the functionals agreed it was right for 19 of 38. On 24 further cases it got 11, as does that same guess. This tests the slabs, the energies and that rule together, and says nothing of any one energy's accuracy. The simpler comparisons of rates that are given here weren't tested themselves, and neither they nor the methods' agreement should be read as a forecast of whether or where a film grows. Each surface is one small, ideal patch, which is taken to stay as it is. A rate is that of the most reactive site that was found, however scarce, so a face with few such sites can seem as reactive as one with many. Steps, grain boundaries, dirt, later reactions, the precursor's decomposition in the gas and the growth of nuclei are left out, so a ratio of first steps' rates isn't a film's selectivity. This method's transition states missed our check against measurements: r²SCAN+rVV10 put 18 of 19, mostly of small molecules on silicon and metals, lower against the gas than experiments do, and was off by 0.38 eV on average (76% of their mean size, or 3.7 decades in a rate at 250 °C), and rev-vdW-DF2 by 0.30 eV (59%). A second check judged r²SCAN+rVV10's mean errors by pass marks that we fixed beforehand. Its measurements are mostly of small molecules, and its desorptions mostly of weakly bound ones, near 200 K. The 55 free-energy barriers to desorption from metals were 22% off, mostly too high, which passes, but is no better than guessing one value for all (rev-vdW-DF2 was 30% off, mostly too low, and misses). Without Au and Ag r²SCAN+rVV10's error is 32%, which would miss. The 31 on bare oxides and graphite were 18% off, which passes (rev-vdW-DF2 was 29% off, and misses). The 20 prefactors of desorption were 1.5 decades off, mostly too high, which only just passes, but is no better than guessing one value for all. The 16 free-energy barriers to a first reaction on metals were 26% off, mostly too low, which misses (rev-vdW-DF2 was 26% off, mostly too low, and misses). The 14 free-energy barriers to a layer's decomposition on metals were 51% off, mostly too high, which misses, and is no better than guessing one value for all (rev-vdW-DF2 was 50% off, and misses). The worst was four times too high, in a perfect layer that left its fragments no free site, and 3 more layers gave no value. The 10 chances that a precursor reacts at a collision were 4.2 decades off, too high in 8, which misses, and is no better than guessing one value for all (rev-vdW-DF2 was 4.0 decades off, too high in 8, and misses). About half of those references are our estimates from the dose that saturates a face, whereas the calculation is for its best site. The 12 chances that H₂ or CH₄ reacts at a collision with a metal were 1.6 decades off, too high in 12, which passes (rev-vdW-DF2 was 1.0 decades off, too high in 10, and passes). The 43 full layers' densities were 27% off, which misses. On metals the outcome was right for 42 of 43 molecules that react on heating, and 18 of 27 that leave whole, which misses. Another 5 of its slowest cases hadn't ended. No rate was checked for a precursor of Mo, Ru or Hf, on a native oxide, or for any precursor on a layer. The fluorinated Si₃N₄ slab isn't in its lowest form. The values here count from the slab as it was prepared, unless they say otherwise.", "definitions": "Energies are electronic ones, in eV, with no zero-point term. A binding energy, a top and a reaction energy count from the surface and the molecule apart, and are negative where they lie lower. A reaction's top is its highest saddle, or what stands in for one, and its products may lie higher still. Its barrier is that top above the whole molecule's bound state, as it's given. No barrier was searched between that state and the gas or a path's start, so the desorption barrier is taken as the binding's size. A reaction's values are those of the site where its path was followed, and its product may lie lower at another. A table of the fastest reaction's rates takes each method's own fastest at each temperature. A star marks what is bound to the surface, and ·H a molecule or ligand that has taken up a hydrogen.", "rates": {"about": "Rates are by transition-state theory, from each named method's energies on r²SCAN+rVV10's structures, with a value for each temperature. The spread is the range of the methods' logarithms. rev-vdW-DF2 and optB88-vdW are close kin, so their agreement shows little. Gases are ideal, with their translation, rigid rotation, symmetry number and spin. Calculated vibrations are r²SCAN+rVV10's harmonic ones, of the whole molecule and of the surface's light atoms that it engages. A small imaginary one counts as real, and any under 50 cm⁻¹ is raised to that. Estimated vibrations come from a rule of ours, which turns a gas's rigid motions into soft vibrations and is fitted to calculated ones, so their prefactors are only typical ones. On 919 calculated states, most of them outside that fit, it misses the free energy's thermal part by 12% on average (about 13-fold in a rate at 280 °C), and by far more with bulky ligands, so it's shifted to match a like calculated state where there is one. Every site is taken to cover 0.2 nm², to match the calculated one, to ignore its neighbours and to trap each molecule that strikes it while it's empty. Desorption follows from that by detailed balance. “At once” marks a constant over kT/h, about 10¹³ s⁻¹, where this theory fails and no spread is given. A reaction's rate is how fast an unreacted site is converted for good, if that were its only reaction. A product can fall back until its by-product leaves, or until a further step uses it up, which is assumed to take a second. Only the time that a site spends unreacted is counted, so a rate can exceed that step's. An H atom that splits off an arriving molecule on a metal is assumed not to return. The rate includes the wait for a molecule, so it can't exceed the collisions, and methods that all reach that limit may still differ on the barrier. Tunnelling, other conformers and a weakly bound molecule's free gliding are left out, so the spread isn't the whole error. These are single steps on an ideal face, and not rates of growth.", "celsius": [150, 250, 350], "pressures_Pa": {"precursor": 10, "co-reactant": 100}}, "surfaces": {"Mo(110)": {"is": "bare Mo(110)", "work_function_eV": {"r²SCAN+rVV10": 4.74}}, "fluorinated Si₃N₄": {"is": "amorphous Si₃N₄ with 4.3 F and 4.3 NH per nm²", "note": "This is one patch of 1.2 nm² of one glass, whose sites differ from each other and from other patches'. Its top has tetrahedra that share an edge, which may be unusually reactive.", "slab's_band_edges_from_the_vacuum_eV": {"r²SCAN+rVV10": {"highest_filled": -6.24, "lowest_empty": -2.17}, "HSE06-D3(BJ)": {"highest_filled": -6.92, "lowest_empty": -1.94}}}}, "precursor_on_the_clean_surfaces": {"fluorinated Si₃N₄": {"cell": "1.16 nm², 95 atoms before the gas, 1×1 k-points and 570 eV", "doubts": ["Some of these results are doubtful; see the notes after them."], "whole_molecule": {"held_by": "no bond or hydrogen bond, going by distances", "shortest_distances_Å": {"its H to the face's F": 2.2}, "bader_charge_of_the_bound_molecule_e": 0.04, "binding_energy_eV": {"r²SCAN+rVV10": -0.94, "rev-vdW-DF2": -0.82, "optB88-vdW": -1.2, "HSE06-D3(BJ)": -1.1, "spread": "0.38 eV (40%)"}, "vibrations": "calculated", "desorption": {"log10_rate_constant_per_second": {"r²SCAN+rVV10": [8.0, 9.9, 11.2], "rev-vdW-DF2": [9.4, 11.0, 12.1], "optB88-vdW": [4.9, 7.4, 9.1], "HSE06-D3(BJ)": [6.0, 8.3, 9.8], "spread": [4.5, 3.6, 3.0]}}}, "fastest_reaction_by_r²SCAN+rVV10_at_250_C": {"equation": "Mo(PhEt)₂ → Mo(PhEt)* + PhEt", "doubts": ["Some of these results are doubtful; see the notes after them."], "sort": "loss of its PhEt to the gas", "lengths_at_its_top_Å": {"Mo–C, parting": 3.26, "Mo–N, forming": 2.2}, "reaction_energy_with_the_by_product_in_the_gas_eV": {"r²SCAN+rVV10": 1.13, "rev-vdW-DF2": 1.15, "optB88-vdW": 0.94, "HSE06-D3(BJ)": 1.01, "ωB97M-V": 1.13, "spread": "0.21 eV (19%)"}, "vibrations": "calculated and estimated", "notes_on_the_results": {"doubts": ["A constrained structure stands in for its transition state, so its rate is rough."]}}, "other_reactions": [{"equation": "N–H* + Mo(PhEt)₂ → N–Mo(PhEt)(PhEt·H)*", "doubts": ["Some of these results are doubtful; see the notes after them."], "r²SCAN+rVV10": {"reaction_energy_eV": 0.17}, "notes_on_the_results": {"doubts": ["At 250 °C its product mostly falls back.", "On its path the molecule comes near its periodic image, so the values include that contact."]}}], "notes_on_the_results": {"doubts": ["The bound molecule comes within 2.4 Å of its periodic image, so its energy includes that contact."]}}}, "co_reactant_on_the_clean_surface": {"Mo(110)": {"cell": "1.12 nm², 64 atoms before the gas, 3×3 k-points and 510 eV", "whole_molecule": {"held_by": "2 bonds between its H and the face's Mo", "shortest_distances_Å": {"its H to the face's Mo": 1.88}, "its_most_stretched_bond": "H–H, by 17%", "bader_charge_of_the_bound_molecule_e": -0.17, "binding_energy_eV": {"r²SCAN+rVV10": -0.5, "rev-vdW-DF2": -0.4, "optB88-vdW": -0.35, "spread": "0.15 eV (30%)"}, "vibrations": "calculated", "desorption": {"log10_prefactor_per_second_at_250_C": 14.5, "log10_rate_constant_per_second": {"r²SCAN+rVV10": [9.2, 10.2, 10.9], "rev-vdW-DF2": [10.3, 11.1, 11.7], "optB88-vdW": [10.9, 11.6, 12.1], "spread": [1.7, 1.4, 1.2]}}}, "fastest_reaction_by_r²SCAN+rVV10_at_250_C": {"equation": "H₂ → H* + H*", "sort": "scission of its H–H bond", "lengths_at_its_top_Å": {"H–H, parting": 1.06}, "bader_charge_of_the_gas's_atoms_at_its_end_e": -0.98, "barrier_eV": {"r²SCAN+rVV10": 0.05, "rev-vdW-DF2": 0.07, "optB88-vdW": 0.08, "spread": "0.03 eV"}, "top_eV": {"r²SCAN+rVV10": -0.45, "rev-vdW-DF2": -0.34, "optB88-vdW": -0.27, "spread": "0.18 eV (40%)"}, "reaction_energy_eV": {"r²SCAN+rVV10": -1.62, "rev-vdW-DF2": -1.41, "optB88-vdW": -1.33, "spread": "0.29 eV (18%)"}, "vibrations": "calculated"}, "log10_rate_of_the_fastest_reaction_per_site_per_second": {"r²SCAN+rVV10": [6.3, 6.2, 6.2], "rev-vdW-DF2": [6.3, 6.2, 6.1], "optB88-vdW": [6.2, 6.2, 6.1], "spread": [0.1, 0.0, 0.1]}}}, "comparison": {"about": "These are calculated steps on ideal slabs, and no forecast of whether or where a film grows, even where the methods agree. A rule that we built on such steps called 22 of 50 published cases of selective deposition rightly (44%), where always saying “no selectivity” gets 25. What follows comes from the same states as the rates above. The precursor's uptake is how often an empty site gains it for at least a second. Where the bound molecule stays that long, every collision is assumed to count, less any that a calculated saddle before that state turns back. Otherwise it's the collisions times the chance of its likeliest reaction that leaves its central atom there. It has a range where a product can fall back or carry that atom off, or where the whole molecule, if it ignored its neighbours, would fill most sites but leaves within a second, as the further step that uses that state up takes a second or no time. Where r²SCAN+rVV10 has a by-product leave within that second, its calculated exit is the further step, and gives no range.", "log10_of_the_precursor's_uptake_on_Mo(110)_over_that_on_fluorinated Si₃N₄": {"rev-vdW-DF2": [21.9, 19.1, 17.1], "optB88-vdW": [18.1, 15.9, 14.5]}, "at_250_C": "By r²SCAN+rVV10, on Mo(110) the precursor binds by 4.0 eV and stays, and is assumed to be taken up at every collision, which is an upper limit, as any barrier on its way in is left out. On Mo(110) its bound state already has a bond far longer than in the gas, and so is partly reacted. On fluorinated Si₃N₄ the precursor is taken up by reacting (Mo(PhEt)₂ → Mo(PhEt)* + PhEt), at under 10^-10 s⁻¹. On fluorinated Si₃N₄ the top is no saddle, so the rate is rough. On fluorinated Si₃N₄ that reaction may have an easier way than the one that is given, so the rate may be too low. Its calculated uptake is at least tenfold faster on Mo(110) by all 3 methods."}, "run_times": {"about": "Measured hours of all the calculations that this pair draws on, most of which other records share. A card is a GPU.", "programs": ["dft", "dft", "PET-MAD-S 1.6.0", "simple-dftd3 1.7"], "r²SCAN+rVV10": {"core_hours": 789.15}, "rev-vdW-DF2": {"core_hours": 38.34}, "optB88-vdW": {"core_hours": 38.93}, "HSE06-D3(BJ)": {"core_hours": 12.5}, "ωB97M-V": {"core_hours": 26.58}, "searches, and other runs": {"core_hours": 197.52, "card_hours": 0.1}}}